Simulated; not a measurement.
{"formula": "Sc4SeS4", "space_group": "C2/m", "property": "electric field gradients and quadrupole couplings", "method": {"name": "r²SCAN", "program": "dft", "known_error": "In our tests on 74 crystals, 83 quadrupole couplings of various elements lay typically 10% from the measured ones, and within 25% four times in five, though small ones can be far off."}, "notes": ["The gradients are for atoms at rest. Vzz is the tensor's principal value of largest size. A coupling is the size of eQVzz/h, for the isotope's tabulated quadrupole moment Q (Stone, IAEA, INDC(NDS)-0833, 2021). A site's number counts its element's sites in the structure's order."], "caution": "Some of these results are doubtful; see the notes after them.", "values": {"sites": {"Sc1": {"Vzz_1e21_V_per_m2": 0.83, "asymmetry": 0.08, "Vzz_axis": "along its bonds to S and Se", "isotope": "45Sc", "quadrupole_coupling_size_MHz": 4.42, "highest_NQR_line_MHz": 0.947}, "Sc2": {"Vzz_1e21_V_per_m2": -0.82, "asymmetry": 0.12, "Vzz_axis": "towards a neighbouring S", "isotope": "45Sc", "quadrupole_coupling_size_MHz": 4.34, "highest_NQR_line_MHz": 0.93}, "Se": {"Vzz_1e21_V_per_m2": 1.72, "asymmetry": 0.42}, "S1": {"Vzz_1e21_V_per_m2": -1.22, "asymmetry": 0.63, "isotope": "33S", "quadrupole_coupling_size_MHz": 2.05, "highest_NQR_line_MHz": 1.09}, "S2": {"Vzz_1e21_V_per_m2": 0.72, "asymmetry": 0.55, "isotope": "33S", "quadrupole_coupling_size_MHz": 1.21, "highest_NQR_line_MHz": 0.635}}}, "structure": {"cell": {"a": 12.435, "b": 3.709, "c": 9.168, "beta": 120.13}, "sites": [["Sc", "4i", 0.2099, 0, 0.3132], ["Sc", "4i", 0.3986, 0, 0.1137], ["Se", "2a", 0, 0, 0], ["S", "4i", 0.2037, 0, 0.8035], ["S", "4i", 0.3955, 0, 0.6059]], "relaxed_in": "r²SCAN", "starting_structure": "a calculated one from the Alexandria database"}, "ground_state": {"method": "r²SCAN", "program": "dft", "energy_above_hull_meV_per_atom": 43, "magnetic_order": "none"}, "notes_on_the_results": {"notes": ["At Se, S1 and S2, a coarser mesh of k-points may change the gradient by up to a quarter, or by 0.04 × 10²¹ V/m² where it is small."]}, "run_times": {"this_property": ["r²SCAN single point with electric field gradients, 2 runs (9 atoms): 8 s (1,080 k-points) and 23 s (2,304 k-points) on 16 vCPUs (AMD EPYC)."]}}